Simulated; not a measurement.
{"formula": "IrPtBi6", "space_group": "C2/m", "property": "Bader charges", "method": {"name": "r²SCAN+rVV10, with Bader's analysis of the density", "program": "our DFT code", "known_error": "In our tests on over 100 crystals, our DFT code's and VASP's mean charges of an element differed by 0.01 e in the median, and by about 0.3 e at most, in perchlorates, where our DFT code's match a calculation with all the electrons."}, "notes": ["A Bader charge is not an oxidation state: in a salt it's usually smaller, and in an alloy it also counts how the atoms share the space.", "Our own script averages the atoms' charges, and gives any maximum of the density on a bond between two like atoms of a non-metal or metalloid to those atoms.", "Electrons between the atoms, as in an electride, count as an atom's unless the density has a maximum there.", "The values leave out spin–orbit coupling."], "values": {"mean_charges_e": {"Ir": -0.82, "Pt": -0.84, "Bi": 0.28}, "mean_basin_volumes_Å3": {"Ir": 24.0, "Pt": 24.7, "Bi": 30.5}}, "structure": {"cell": {"a": 13.803, "b": 9.77, "c": 9.771, "beta": 134.95}, "sites": [["Ir", "4e", 0.25, 0.25, 0], ["Pt", "4f", 0.25, 0.25, 0.5], ["Bi", "4i", 0.1569, 0, 0.3143], ["Bi", "4i", 0.169, 0, 0.014], ["Bi", "8j", 0.0023, 0.3435, 0.8395], ["Bi", "8j", 0.1563, 0.163, 0.659]], "relaxed_in": "r²SCAN+rVV10", "starting_structure": "a calculated one from the Alexandria database"}, "ground_state": {"method": "r²SCAN+rVV10", "program": "our DFT code", "energy_above_hull_meV_per_atom": 37, "magnetic_order": "none"}, "run_times": {"this_property": ["Our DFT code, r²SCAN+rVV10 single point with Bader charges (16 atoms, 192 k-points): 44 s on 16 vCPUs (Intel Xeon)."]}}